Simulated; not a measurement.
{"formula": "TlCeF6", "space_group": "Fm-3m", "property": "band gap", "method": {"name": "HSE06, without phonons or spin–orbit coupling, but for the values that name the coupling", "program": "dft", "known_error": "We have no test on such magnets, and in our tests on 44 magnetic insulators of 3d metals HSE06 missed the measured gap by 0.7 eV on average."}, "notes": ["The least direct gap is taken within one spin.", "That is with the moments along c, and is only an estimate, since a magnet's band edges may be other states in the two methods.", "The remaining notes are on the crystal's structure and ground state.", "r²SCAN leaves the 4f electron of trivalent Ce at the Fermi level, which can make an insulator a metal. A partly filled 4f shell has several states in r²SCAN, and a calculation can end in one that is up to 0.1 eV per atom above the lowest.", "r²SCAN can choose the wrong magnetic order, or give one to a crystal that really has none."], "values": {"band_gap_eV": 1.1, "gap_type": "between opposite spins", "valence_top_at": "Γ", "conduction_bottom_at": "W", "least_direct_gap_eV": 1.35, "least_direct_gap_at": "Γ", "band_gap_with_spin_orbit_eV": 1.08, "sizes_of_the_largest_moments_within_atomic_spheres_μB": {"Tl": 0.23, "Ce": 0.19}}, "structure": {"cell": {"a": 9.016}, "sites": [["Tl", "4a", 0, 0, 0], ["Ce", "4b", 0.5, 0.5, 0.5], ["F", "24e", 0.2574, 0, 0]], "relaxed_in": "r²SCAN", "starting_structure": "a calculated one from the Alexandria database"}, "ground_state": {"method": "r²SCAN", "program": "dft", "energy_above_hull_meV_per_atom": 157, "band_gap_eV": 0.22, "band_gap_with_spin_orbit_eV": 0.2, "magnetic_order": "ferromagnetic"}, "notes_on_the_results": {"notes": ["The valence top is in the majority spin, and the conduction bottom in the other.", "The gap with spin–orbit coupling is HSE06's, less the 0.02 eV that the coupling takes from the gap in r²SCAN on this structure.", "The coupling changes the ground state's gap by at most a third, and on average narrows its direct gaps by under a third of the least one, so the bands are taken not to be inverted by it."]}, "run_times": {"this_property": ["HSE06 single point (8 atoms, 4×4×4 k-mesh, spin-polarised): 40 s on 16 vCPUs (Intel Xeon).", "HSE06 single point with band energies (8 atoms, 4×4×4 k-mesh, bands at 2 k-points, spin-polarised): 74 s on 16 vCPUs (Intel Xeon).", "Together these used 30 vCPU-minutes."]}}